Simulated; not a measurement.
{"formula": "NbRh", "space_group": "P4/mmm", "property": "surface energy and work function", "of": {"face": "(1 0 0)", "terminations": ["Rh, with Nb at 1.42 Å beneath it as cut", "Nb, with Rh at 1.43 Å beneath it as cut"]}, "method": {"name": "r²SCAN on a slab", "program": "dft", "known_error": "In our r²SCAN tests, work functions were 0.2 eV too low on average and up to 0.7 (37 faces of 16 crystals), and five elements' mean surface energies within 21% of measurement; compounds' are untested."}, "notes": ["The surface stress is rough: in our test on one face of a metal, it went from 0.8 to 1.9 N/m with the mesh and the thickness.", "The cut breaks 36.5 Nb–Rh (2.79 Å), 9.1 Nb–Nb (2.85 Å) and 9.1 Rh–Rh (2.85 Å) bonds per nm², for the two new faces together.", "The slab's two sides differ, so its energy and stress are their means, and any pair of numbers is in the order of the terminations.", "The slab is bare and stoichiometric. A learned potential (PET-OMat) chose its cut and starting positions, from which r²SCAN relaxed it, with its middle held. A reconstruction may have been missed, and no other thickness was tried."], "structure": {"cell": {"a": 2.849, "c": 3.851}, "sites": [["Nb", "1a", 0, 0, 0], ["Rh", "1d", 0.5, 0.5, 0.5]], "relaxed_in": "r²SCAN", "starting_structure": "a measured one from the Crystallography Open Database", "slab": {"atoms": 10, "thickness_A": 14.2, "surface_cell": {"a": 2.85, "b": 3.85, "gamma": 90.0}}}, "values": {"mean_surface_energy_J_per_m2": 2.6, "work_function_eV": [4.14, 3.74], "mean_tensile_surface_stress_averaged_over_directions_N_per_m": 1.5, "outer_atoms_move_out_from_slab_middle_A": [{"Rh": -0.16}, {"Nb": -0.19}]}, "ground_state": {"method": "r²SCAN", "program": "dft", "energy_above_hull_meV_per_atom": 0, "magnetic_order": "none"}, "notes_on_the_results": {"notes": ["Another cut of this face gives 2.58 J/m²."]}, "run_times": {"this_property": ["The learned potential PET-OMat, first guess at the structure, which DFT may not use (2 atoms): 10 s on 4 vCPUs (AMD EPYC).", "The learned potential PET-OMat, screening and relaxations of candidate slabs, 3 runs (at most 112 atoms): from 16 s (1 face) to 63 s (12 faces) on 16 vCPUs (AMD EPYC), summing to 97 s.", "r²SCAN relaxation in a fixed cell, 4 runs (cell with vacuum, 4 steps): from 37 s (14 atoms, 104 k-points) to 64 s (10 atoms, 130 k-points) on 16 vCPUs (AMD EPYC), summing to 3.4 min.", "r²SCAN relaxation in a fixed cell (8 atoms, 169 k-points, cell with vacuum, 5 steps): 1.9 min on 4 vCPUs (Intel Xeon).", "r²SCAN single point, 3 runs (cell with vacuum): from 20 s (16 atoms, 190 k-points) to 30 s (20 atoms, 152 k-points) on 16 vCPUs (AMD EPYC), summing to 71 s.", "r²SCAN single point, 7 runs: from 11 s (2 atoms, 6,137 k-points) to 88 s (10 atoms, 285 k-points, cell with vacuum) on 4 vCPUs, summing to 4.0 min.", "Together these used 2.1 vCPU-hours.", "These runs were for 5 cuts of its faces together."]}}